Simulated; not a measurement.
{"formula": "C8H10Mn3N8O10", "space_group": "P2_1/c", "property": "relaxed structure and formation energy", "method": {"name": "r²SCAN+rVV10", "program": "dft", "known_error": "On molecular and organic crystals with hydrogen in our tests, none with a Hubbard U, it put 14 formation energies 0.1 eV per atom below their measured enthalpies, and made volumes 5% too small, on average. Its competing phases and elements may have used any of our builds. Put on one zero, their energies agreed within 0.13 meV per atom in nine of ten, but about one magnetic run in fifty ended in another state."}, "notes": ["The hull is built from a list of measured and predicted phases of these elements, in the same method. Most of those were relaxed by a learned potential and then loosely by DFT, which in a few left the potential's cell as it was.", "In our tests the cohesive energies of 22 transition metals missed by 0.4 eV per atom on average, and a compound carries its elements' errors in proportion.", "The formation energy leaves out zero-point energy, which matters with so much hydrogen, and in our tests those of compounds rich in N–H bonds lay 0.06 to 0.19 eV per atom below their measured enthalpies.", "An organic compound can lie far above the hull and still keep, since its bonds change only over high barriers.", "The groups are judged by their atoms' distances, and leave out bonds to metals.", "A label such as Mn1 counts that element's sites, in the structure's order.", "The formation energy is relative to antiferromagnetic δ-Mn (lower in r²SCAN+rVV10 than its usual form), graphite, O₂ molecules, N₂ molecules and H₂ molecules.", "Our list of phases has no other structure of this formula, so none was compared.", "Without a U, the gap in r²SCAN+rVV10 of a compound with moments on an open d shell can be several times too narrow.", "r²SCAN+rVV10 can choose the wrong magnetic order, or give one to a crystal that really has none."], "caution": "Some of these results are doubtful; see the notes after them.", "structure": {"cell": {"a": 11.999, "b": 9.378, "c": 6.931, "beta": 97.44}, "sites": [["Mn", "2a", 0, 0, 0], ["Mn", "4e", 0.3829, 0.0068, 0.6257], ["C", "4e", 0.222, 0.0472, 0.2427], ["C", "4e", 0.2313, 0.6027, 0.6786], ["C", "4e", 0.3083, 0.7138, 0.7194], ["C", "4e", 0.4214, 0.7292, 0.8272], ["O", "4e", 0.1384, 0.1172, 0.1679], ["O", "4e", 0.2956, 0.0975, 0.3737], ["O", "4e", 0.3548, 0.1286, 0.8725], ["O", "4e", 0.4679, 0.6214, 0.9143], ["O", "4e", 0.4671, 0.6494, 0.3302], ["N", "4e", 0.0573, 0.0773, 0.7249], ["N", "4e", 0.1407, 0.6601, 0.5705], ["N", "4e", 0.1582, 0.7021, 0.0475], ["N", "4e", 0.2593, 0.6679, 0.1361], ["H", "4e", -0.0102, 0.1062, 0.6275], ["H", "4e", 0.1004, 0.0019, 0.6597], ["H", "4e", 0.1065, 0.1662, 0.7432], ["H", "4e", 0.3254, 0.2272, 0.8648], ["H", "4e", 0.4157, 0.1299, 0.9821]], "relaxed_in": "r²SCAN+rVV10", "before_relaxation": {"source": "a measured one from the Crystallography Open Database", "space_group": "P2_1/c", "cell": {"a": 12.293, "b": 9.453, "c": 7.296, "beta": 99.47}, "sites": [["Mn", "2a", 0, 0, 0], ["Mn", "4e", 0.3843, 0.0004, 0.6132], ["C", "4e", 0.2162, 0.0461, 0.2506], ["C", "4e", 0.2271, 0.602, 0.6827], ["C", "4e", 0.3058, 0.7092, 0.7138], ["C", "4e", 0.4203, 0.7217, 0.814], ["O", "4e", 0.1352, 0.1149, 0.1712], ["O", "4e", 0.2852, 0.0937, 0.3817], ["O", "4e", 0.351, 0.1173, 0.8563], ["O", "4e", 0.4644, 0.6144, 0.9016], ["O", "4e", 0.4679, 0.6625, 0.3069], ["N", "4e", 0.057, 0.074, 0.7364], ["N", "4e", 0.1382, 0.6584, 0.5734], ["N", "4e", 0.1587, 0.7061, 0.0408], ["N", "4e", 0.2609, 0.6749, 0.1244], ["H", "4e", 0.0113, 0.1405, 0.6824], ["H", "4e", 0.0572, 0.0012, 0.6591], ["H", "4e", 0.1247, 0.1095, 0.7639], ["H", "4e", 0.3275, 0.202, 0.8546], ["H", "4e", 0.4025, 0.1157, 0.9496]]}}, "values": {"formation_energy_eV_per_atom": -0.75, "energy_above_hull_meV_per_atom": 143, "cohesive_energy_eV_per_atom": 4.91, "band_gap_eV": 1.3, "gap_is_direct": true, "least_direct_gap_eV": 1.3, "density_g_per_cm3": 2.33, "volume_Å3_per_atom": 9.92, "magnetic_order": "antiferromagnetic", "kind_of_order_is_decided_in_this_method": false, "net_moment_μB_per_formula_unit": 0.0, "covalent_groups_of_non_metals_per_formula_unit": {"C4N3O4": 2, "H2O": 2, "NH3": 2}, "dimensions_of_bonding": 3, "is_polar": false, "nearest_neighbours_Å": {"O–H": 0.98, "N–H": 1.02, "C–O": 1.25, "N–N": 1.32, "C–N": 1.35, "Mn–O": 2.1}, "neighbours": {"Mn1": "2 O at 2.20 Å and 4 N (2 at 2.23 and 2 at 2.26 Å) [MnO₂N₄ octahedron, angles 74 to 106°]", "Mn2": "5 O at 2.10 to 2.24 Å and 1 N at 2.22 Å [MnO₅N octahedron, angles 74 to 110°]", "C1 and C4": "2 O at 1.25 to 1.27 Å (123° apart) and 1 C at 1.47 to 1.48 Å", "C2 and C3": "1 N at 1.35 Å and 2 C at 1.40 to 1.48 Å", "O1, O2 and O5": "1 C at 1.25 to 1.27 Å and 1 Mn at 2.10 to 2.20 Å (C–O–Mn 115 to 132°)", "O3": "2 H at 0.98 and 0.99 Å (105° apart) and 1 Mn at 2.12 Å", "O4": "1 C at 1.27 Å and 2 Mn at 2.14 and 2.24 Å", "N1": "3 H at 1.02 Å and 1 Mn at 2.23 Å", "N2 and N4": "1 N at 1.32 to 1.33 Å, 1 C at 1.35 Å (N–N–C 109°) and 1 Mn at 2.22 to 2.26 Å", "N3": "2 N at 1.32 and 1.33 Å (109° apart)", "H1 and H2": "1 N at 1.02 Å, facing 1 N at 2.21 Å (N–H···N 164 to 170°)", "H3": "1 N at 1.02 Å, facing 1 O at 2.14 Å (N–H···O 150°)", "H4": "1 O at 0.99 Å, facing 1 O at 1.69 Å (O–H···O 170°)", "H5": "1 O at 0.98 Å, facing 1 O at 1.80 Å (O–H···O 174°)"}, "shortest_distances_of_other_pairs_Å": {"Mn–Mn": 3.49}, "lowest_mixture_of_other_formulas": [{"formula": "NH4CH2O2N", "space_group": "Ibam", "share_of_atoms": 0.47, "formation_energy_eV_per_atom": -0.731, "structure_is_from": "the Materials Project"}, {"formula": "MnCO3", "space_group": "R-3c", "share_of_atoms": 0.205, "formation_energy_eV_per_atom": -1.782, "structure_is_from": "the Materials Project"}, {"formula": "C", "share_of_atoms": 0.121}, {"formula": "N2", "space_group": "P4_2/mnm", "share_of_atoms": 0.12, "formation_energy_eV_per_atom": -0.047, "structure_is_from": "the Materials Project"}, {"formula": "Mn3O4", "space_group": "I4_1/amd", "share_of_atoms": 0.084, "formation_energy_eV_per_atom": -2.125}], "energy_above_that_mixture_meV_per_atom": 143}, "measured": ["Measured at 298 K: a = 12.293 Å, b = 9.453 Å, c = 7.296 Å and β = 99.47° (Zhang et al., Chemical communications (Cambridge, England), 2009; COD 7104575). The relaxed volume is 7.5% smaller. In the measured cell, the relaxed fractional coordinates put every atom but H within 0.22 Å of its measured place, and every H within 0.60 Å. A measured place of H is often rough, above all where it was found with X-rays, which hardly see H and put it too near the atom that it is bonded to."], "notes_on_the_results": {"notes": ["DFT reaches this structure both by itself and after a learned potential has taken the relaxation's first steps. No distortion of lower symmetry was looked for, except any that an order of spins or orbitals brings, so the crystal may be unstable against one.", "Its volume ends 8% smaller than in the measured structure from which it began.", "Through its 2 O and 4 N, Mn1 shares no corner. Through its 5 O and 1 N, Mn2 shares an edge with 1 Mn. That count leaves out C.", "The magnetic order is undecided, since the lowest states are too close to rank with confidence.", "The gap depends on the order: in r²SCAN+rVV10 and on the same k-points, another state, with a net moment of 5.0 μB per formula unit, has a gap that is 0.06 eV narrower.", "The band gap is direct, at the zone-boundary point k = (0.5, 0, 0). The valence bands are as high at the zone-boundary point k = (0, 0.5, 0), to within 0.01 eV. Here k is in the reciprocal axes of the conventional cell."]}, "run_times": {"relaxation_and_ground_state": ["The learned potential PET-OMat, first guess at the structure, which DFT may not use (78 atoms): 46 s on 4 vCPUs (AMD EPYC).", "r²SCAN+rVV10 single point, 29 runs (spin-polarised): from 9 s (78 atoms, 12 k-points, light settings) to 60 s (78 atoms, 60 k-points) on 16 vCPUs (AMD EPYC), summing to 11 min.", "r²SCAN+rVV10 relaxation, 3 runs (78 atoms, 12 k-points, spin-polarised): from 18 s (2 steps) to 62 s (10 steps) on 16 vCPUs (AMD EPYC), summing to 2.0 min.", "r²SCAN+rVV10 single point with band energies, 2 runs (78 atoms, 60 k-points, spin-polarised): 82 s (bands at 39 k-points) and 2.3 min (bands at 63 k-points) on 16 vCPUs (AMD EPYC).", "Together these used 4.5 vCPU-hours."]}}